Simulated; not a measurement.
{"film": "MoSi2", "face": "tetragonal MoSi₂(110)", "precursor": "Mo(PF3)6", "co_reactants": ["SiHCl3", "H2"], "about": "A calculated cycle of thermal atomic layer deposition (ALD), in growth on one face of the film itself, so it says nothing of nucleation on another material. Its values are calculated, and use a measurement only where they say so. The precursor and the process may never have been tried, and volatility wasn't calculated. * marks an adsorbed species, (g) a gas and (s) a solid. Formulas show which atoms are joined, and no multiple bonds.", "caveat": "In rev-vdW-DF2's tests of this slab with Cl, CO and an adatom, a finer k-mesh than the energies' moved an energy of adsorption by up to 0.005 eV (0.2%), a wider cell (where the site was the same) by 0.007 eV (0.3%), and more held layers by 0.04 eV (2.1%), where the percentages are of those energies' mean size. The film is taken to be this form of the crystal, though it may grow in another, or be amorphous.", "series": ["Thermal ALD on tetragonal MoSi₂(110) with SiHCl3 and then H2, in which the metal's precursor changes", "Thermal ALD on tetragonal MoSi₂(110) from Mo(PF3)6, in which the co-reactant changes", "Thermal ALD from Mo(PF3)6 and SiHCl3 and then H2, in which the film or its face changes"], "conditions": "Mo(PF3)6 at 10 Pa for 2 s, then SiHCl3 at 100 Pa for 10 s, then H2 at 100 Pa for 10 s, each followed by 5 s in vacuum.", "method": {"slab": "The slab was cut from the crystal at rev-vdW-DF2's lattice (a = 3.215, c = 7.867 Å), and is 6.8 Å thick, with its lowest 50% of atoms held and Mo and Si outermost. In rev-vdW-DF2 its surface energy is 8% above that of the lowest face that was tried, (112), at chemical potentials midway between those of the film's equilibria with its two neighbouring solids.", "dft": "Plane-wave PAW DFT in our DFT code. Each adsorbed fragment and each step was calculated alone on a slab about 11 to 14 Å wide. Learned potentials proposed poses and paths, and rev-vdW-DF2 gave the structures and the adsorbates' harmonic vibrations. r²SCAN+rVV10, optB88-vdW and RPBE are single points on those. optB88-vdW is close kin to rev-vdW-DF2, so their agreement shows little. RPBE has no dispersion, and can leave a molecule unbound on those structures, which acts as a false barrier to its landing, so its kinetics means little for bulky precursors.", "network": "The steps were listed by rule: the loss of each ligand, the scissions of small fragments, chosen transfers of H and of ligands, and the ways to volatile products. A step outside that list may be faster. A metal complex or silane that any of our cycles doses is taken only in the pose in which it lands, even where a step makes it on the face. Some have a form that is lower by 0.2 to about 2 eV, so such a step can be far too slow.", "rates": "Harmonic transition-state theory, on the adsorbates' own modes less a saddle's lowest, with those under 50 cm⁻¹ raised to that, and ideal gases with their full entropy. There's no tunnelling, and equivalent paths count once. Diffusion and a molecule's landing in its adsorbed state are assumed to have no barrier. An atom joins or leaves a solid, with no barrier, as a bare adatom. On a flat face a lone one usually lies well above the solid, so the last ligand may leave more easily at a real step or island. A metal atom can also do so with one of the face's O, as at a kink, and in a further run with one halogen. Either can give etching, which may or may not be real. Where DFT's layers of a compound film's own elements, or of Al or Zn, gather into islands, atoms also pass straight between those and the solids, which can speed etching as well as growth, though a step's values are a lone adatom's. Other atoms first have to leave theirs.", "simulation": "Our own mean-field rate equations, with 15 sites a nm² and nothing fitted to measurements, ran from the clean face for up to 100 cycles. Residues can go on building up for thousands, so even a growth that isn't marked as still changing may later fall, or stop. By-products never return, one with a metal, Si or B but no C or H leaves no faster than its vapour pressure in that functional allows (where it isn't also a reactant, and the calculated solids and 100 Pa of O2 can make it up; RPBE's is often many powers of ten above the others', and can give false etching), and the face keeps its structure. In a cycle, residues stay on top and block the face, and a solid that their chemical potentials favour is only noted. The precursor was also run by itself, on the steps that all its cycles on this face share, and once more with its metal's carbides, nitrides, oxides and phosphides free to grow and one atomic layer of the film within reach. Any carbon of its own can also become graphite, with no barrier, in a third such run, and in no other. In those three its own O, and its N except on a nitride, are crowded as its other fragments are. No other solid has a surface of its own, so the model can miss the growth of an oxide that ends a real window. The cycles ended sooner only where they repeated exactly, or were very slow to integrate. Any others are marked as still changing if their deposit varied by over 5% plus 0.005 atoms a nm² in the last 30, unless they swing. A swing's mean can depend on the time steps. The metal and each calculated compound of the film's two elements can grow, with no barrier to nucleation or to mixing, though a bare metal atom reaches a compound only through its pure solid, and one atomic layer of the earlier film can react in each cycle, or in the whole of a reactant's run by itself. Many windows rest on that depth. Si or B that nothing takes up stays adsorbed, so its dose limits itself by assumption. Bare foreign adatoms that are under 1e-20 a site name no solid, unless the face also holds islands of them, or bare carbon chains.", "crowding": "A fragment's binding weakens as in DFT's layers of it, or of one with the same two or more atoms other than H, and steeply beyond the densest, which a small cell can make too sharp for a large ligand. Any other, and NH3, is raised by the layer's spreading pressure times its van der Waals footprint, and if it's volatile by at most its binding. Any attraction in DFT's layers is left out, unless single atoms gather into islands. A gas with a calculated vapour pressure counts as volatile above 1e-4 Pa, a sharp switch that can itself start or stop the growth. Only this cycle's own layers lend their curves, so another cycle on this face may crowd the same fragment differently. A molecule that may lie on top of the layer takes almost no room, so one that evaporates slowly can pile up past a layer. A metal complex's saddle is raised as its reactants are, and any other by the mean of its two sides. There are no hydrogen bonds between unlike species, so NH3 and H2O are hindered too much. In 5678 of our rev-vdW-DF2 calculations of a fragment or a saddle in a layer of another, made after this rule was chosen, the mean rise was 0.52 eV, and 0.80 eV by this rule, whose mean error was 0.50 eV (77% of the rises' mean size). 40% of those layers were of O, CO, Cl or F, and 75% on pure metals. A full layer can jam, since a step's products need their whole size in it, which can give a false lack of growth. Growth can be very sensitive to those sizes: making one residue 7% smaller cut one cycle's a hundredfold, and giving fragments that differ only in H their own sizes, in place of one, moved some onsets by over 200 K, in several functionals alike. The model also assumes that H crowds only H, that bare metal atoms crowd only each other, that a co-reactant's own O, N, halogen, Si, B, Al or Zn species crowd only each other (but for O beside a halide or oxide precursor), and that all the rest crowd each other. In DFT's layers those groups do crowd each other. The assumption stands in for a real layer's defects and for reactions on top of it, so the groups' amounts can add up to more than a real face holds. One further run has a single group."}, "checks_against_measurements": ["This model missed our pass mark against published processes (70% of each outcome right, and temperatures within 50 K, better than guessing their median and 75% in order). So did an earlier version, whose cases guided its changes. It ran at its own doses, on flat faces, and is fitted to no case, but wasn't built blind to any. Growth counted, self-limited or not, at any temperature that the paper tried, unless one foreign solid stayed favoured. The figures are rev-vdW-DF2's. Its new cases are too few for a pass. Of 6 processes that grew the metal, it grew it in 3, but all of those are just old cases with one more dose. In 6 that grew an oxide or a nitride, it grew no metal, but nothing else either. For 7 precursors, its temperatures of decomposition were a mean 219 K from the published ones (42% of the absolute temperature; +162 K with its sign), or 120 K (23%; +40 K) if their carbon can become graphite, against 85 K for guessing their median. Many of the published ones are only upper bounds, and one is disputed. On the old cases, which are no test of the changes, it grew the metal in 19 of the 24 that did (RPBE in 4, and rev-vdW-DF2 in 2 if every adsorbate crowds every other), and wrongly in 3 of the 11 that didn't. It was off by 78 K (16%; +58 K) in 18 lowest reported temperatures of growth, against 47 K for guessing, and by 267 K (50%; +255 K) in 8 of decomposition, or 126 K (24%; +37 K) with graphite, against 86 K. Temperatures outside 50 to 650 °C count as those ends, and without graphite 9 of the 15 precursors didn't decompose below 650 °C. Most of the processes that grew the metal burn the ligands of Ru, Rh or Ir, and none confirms the model's growth from a chloride, or of a silicide or an aluminide.", "The model also missed our pass mark on published processes for Co, Cu, Ni, Pt, W and four nitrides, with no silicide or aluminide among them. They were listed beforehand, but the model was then changed after runs on closely related cycles, and a few weren't calculated. In rev-vdW-DF2 it grew the metal in 13 of 15 that did (7 if every adsorbate crowds every other, and 4 in RPBE), though two of those were only a Cu precursor's own decomposition. The count stayed at 13 until more of nitrogen's steps were added, which made it 14, but that came after these results had been seen, so the gain is no test. It grew the metal in just 2 of 12 more that had been set aside as poorer tests. It grew a conducting nitride in 2 of 10 that did, and only from 450 °C. Of 28 that gave an oxide, another nitride or nothing, it wrongly grew the conductor in 11 (4 with that crowding), and nothing in 14. With O₂ or O₃ as the only co-reactant, all 12 processes of Co, Cu, Ni and W really gave oxides, but it gave the metal in 7. It was off by a mean 122 K (23% of the absolute temperature; +89 K with its sign) in 11 lowest reported temperatures of growth, most of all on the nitrides, against 79 K for guessing their median. In 11 temperatures of decomposition, many only bounds and none on Cu or Ni, it was off by 264 K (51%; +264 K), or 135 K (26%; +84 K) with graphite, against 66 K. Those figures count as 650 °C the 2 that didn't grow below that, and the 7 that didn't decompose (1 with graphite).", "Against the tabulated enthalpies of 26 whole reactions of 12 precursors (halides, carbonyls and RuO₄), for each molecule of precursor, the mean absolute error was 1.57 eV (47% of the mean size) in rev-vdW-DF2, 1.59 (47%) in r²SCAN+rVV10, 1.94 (57%) in optB88-vdW and 1.76 (52%) in RPBE. Every one was too far uphill in every method, so the methods' spread doesn't show this error. VASP repeated three of them in all but RPBE, and was a further 0.05 to 0.36 eV uphill (2% to 13% of the error). In rev-vdW-DF2, 93 differences between them of over 0.3 eV (5.1 on average) were 15% off, and 95% had the right sign. So rev-vdW-DF2 missed our pass mark (0.5 eV and 15%). For 3 that burn two precursors' ligands, the mean absolute error was 5.53 eV (8.9% of the mean size) in rev-vdW-DF2, 4.46 (7.1%) in r²SCAN+rVV10, 5.67 (9.1%) in optB88-vdW and 4.88 (7.8%) in RPBE. So rev-vdW-DF2 missed our pass mark (the same).", "Against 15 barriers of small molecules on Ru, Rh, Ir and NiAl, derived from measurements (three are those of functionals that match molecular beams, one of them RPBE), the mean absolute error was 0.41 eV (46% of the mean size) in rev-vdW-DF2, 0.50 (55%) in r²SCAN+rVV10, 0.35 (39%) in optB88-vdW and 0.16 (18%) in RPBE. On average rev-vdW-DF2 put the 7 from the gas 0.56 eV (77%) too low, the 5 splittings on the surface 0.29 eV (31%) too low and the 3 recombinations 0.28 eV (22%) too high. In rev-vdW-DF2, 29 differences between them of over 0.2 eV (0.87 on average) were 58% off, and 86% had the right sign. So rev-vdW-DF2 missed our pass mark (0.2 eV and 25%, with differences under 50% off and 85% right in sign). RPBE met it. Trends between faces are barely tested. No measured case had a halogen, a precursor or a large ligand, or was on Mo or a silicide.", "Against 9 binding energies of H, O and small molecules on Ru, Rh and Ir, derived from measurements, the mean absolute error was 0.33 eV (29% of the mean size) in rev-vdW-DF2, 0.49 (43%) in r²SCAN+rVV10, 0.33 (29%) in optB88-vdW and 0.29 (25%) in RPBE. In rev-vdW-DF2, all of them were too strong. RPBE's error is mostly that of NH₃ and two alkanes, which it binds too weakly or not at all. In rev-vdW-DF2, 7 differences between them of over 0.2 eV (0.61 on average) were 25% off, and 100% had the right sign. So rev-vdW-DF2 missed our pass mark (0.2 eV and 25%, with differences under 50% off and 85% right in sign). Trends between faces are barely tested. No measured case had a halogen, a precursor or a large ligand, or was on Mo or a compound."], "this_network": {"fragments": 63, "steps": {"with a saddle": 62, "with no saddle on their lowest proposed path": 7, "with an estimated top": 6, "dropped, since a fragment of theirs falls apart by itself": 2}, "layers": 11}, "how_steps_are_given": "Each functional's list is the reaction energy and the barrier (electronic, in eV), and log10 of the rate constant per second at 200, 300 and 400 °C. All are for the bare face, and count from reactants that lie apart, so crowding changes them. A rate is the constant times each reactant's coverage, and a landing's is for one site at its dose's pressure. The bonds and the prefactor are rev-vdW-DF2's, and the prefactor goes with the electronic barrier at 300 °C. The lists of fastest steps rank only scissions, chosen transfers and desorption, and not additions or most other reverse steps, which may be faster.", "cycle": {"simulation": "rev-vdW-DF2's at 400 °C", "outcome": "no growth of MoSi2", "route": "A closed route for one unit of film, which doesn't run at any useful rate. It's pieced together from the commonest steps in any of that simulation's cycles, with a preference for taking up a co-reactant and for ordinary by-products. On balance this route takes up no H2.", "net": {"reaction": "Mo(PF3)6(g) + 4 SiHCl3(g) → MoSi2(s) + 2 SiCl4(g) + 6 PF3(g) + 4 HCl(g)", "electronic energy, and free energy at 200, 300 and 400 °C with each gas at 1 bar, in eV": {"rev-vdW-DF2": [4.61, -0.88, -1.91, -2.94], "r²SCAN+rVV10": [6.03, 0.55, -0.49, -1.51], "optB88-vdW": [5.25, -0.23, -1.27, -2.29], "RPBE": [3.51, -1.97, -3.01, -4.03]}, "agreement": "The functionals agree on the sign at 300 °C, where they differ by up to 2.52 eV, or 151% of its mean size.", "by_other_methods": {"about": "Enthalpy at 298 K, partly from measurement. The gases and the solid's free atoms are in each method, in Gaussians, with rev-vdW-DF2's vibrations. The atoms condense by their elements' measured enthalpies of sublimation (CRC Handbook, 2000), and a compound forms from its elements in rev-vdW-DF2. It has no spin–orbit coupling, whose lowering of a heavy atom would put deposition further downhill. No rate or simulation uses it. Against the tabulated enthalpies of 12 reductions of gaseous halides and oxides by H₂, the mean absolute error was 0.46 eV (20% of the mean size) in ωB97M-V, 0.55 (23%) in ωB97M(2) and 0.35 (15%) in CCSD(T). So ωB97M-V missed our pass mark (0.5 eV and 15%). On the 26 reactions by which the slabs' methods were checked, the mean absolute error was 0.72 eV (21% of the mean size) in ωB97M-V, 0.85 (25%) in ωB97M(2) and 0.32 (9.4%) in CCSD(T). On the 3 that burn ligands, the mean absolute error was 1.68 eV (2.7% of the mean size) in ωB97M-V, 1.68 (2.7%) in ωB97M(2) and 0.32 (2.1%) in CCSD(T) (on the 1 that gave a value). No scored case had Rh or Ir.", "enthalpy_at_25_°C_eV": {"ωB97M-V": 3.86, "ωB97M(2)": 4.5}}}, "doses": [{"dose": "Mo(PF3)6", "sum": "Mo(PF3)6(g) + 2 Si* → MoSi2(s) + 6 PF3(g)", "steps": [{"step": "Mo(PF3)6(g) → Mo(PF3)6*", "rev-vdW-DF2": [-0.57, 0.0, 3.5, 3.4, 2.9], "r²SCAN+rVV10": [-0.77, 0.0, 3.5, 3.5, 3.4], "optB88-vdW": [-0.79, 0.0, 3.5, 3.5, 3.4], "RPBE": [0.43, 0.43, -6.4, -5.4, -4.6]}, {"step": "Mo(PF3)6* → Mo(PF3)5* + PF3*", "note": "Its top isn't a converged saddle, but is held where a learned potential's was.", "rev-vdW-DF2": [-1.54, 1.24, 0.4, 2.6, 4.2], "r²SCAN+rVV10": [-1.57, 1.41, -1.4, 1.1, 2.9], "optB88-vdW": [-1.5, 1.15, 1.3, 3.4, 4.9], "RPBE": [-0.16, 1.6, -3.4, -0.5, 1.5], "log10_prefactor": 13.5}, {"step": "Mo(PF3)5* → Mo(PF3)4* + PF3*", "note": "Its top isn't a converged saddle, but is held where a learned potential's was.", "rev-vdW-DF2": [-2.15, 0.1, 11.7, 11.8, 11.9], "r²SCAN+rVV10": [-2.23, 0.22, 10.3, 10.7, 10.9], "optB88-vdW": [-1.95, 0.16, 11.0, 11.3, 11.4], "RPBE": [-1.95, 0.47, 7.7, 8.5, 9.1], "log10_prefactor": 12.6}, {"step": "Mo(PF3)4* → Mo(PF3)3* + PF3*", "note": "Its lowest proposed path had no saddle. Any further barrier is the height of a pose on that path over the lowest one.", "rev-vdW-DF2": [-1.22, 0.32, 10.5, 11.2, 11.6], "r²SCAN+rVV10": [-1.09, 0.37, 10.0, 10.7, 11.2], "optB88-vdW": [-1.18, 0.33, 10.4, 11.0, 11.5], "RPBE": [-1.37, 0.43, 9.2, 10.1, 10.7], "log10_prefactor": 13.9}, {"step": "Mo(PF3)3* → Mo(PF3)2* + PF3*", "note": "Its lowest proposed path only rose, with no saddle, so the barrier is a lower bound for that path.", "rev-vdW-DF2": [0.14, 0.14, 11.5, 11.7, 11.8], "r²SCAN+rVV10": [0.24, 0.24, 10.9, 11.5, 11.7], "optB88-vdW": [0.12, 0.13, 11.3, 11.5, 11.7], "RPBE": [-0.04, 0.03, 12.4, 12.5, 12.5], "log10_prefactor": 13.0}, {"step": "Mo(PF3)2* → Mo(PF3)* + PF3*", "note": "Its lowest proposed path had no saddle. Any further barrier is the height of a pose on that path over the lowest one.", "rev-vdW-DF2": [-0.29, 0.13, 11.9, 12.2, 12.4], "r²SCAN+rVV10": [-0.28, 0.15, 11.7, 12.0, 12.3], "optB88-vdW": [-0.21, 0.17, 11.5, 11.9, 12.2], "RPBE": [-0.21, 0.08, 12.4, 12.7, 12.8], "log10_prefactor": 13.3}, {"step": "Mo(PF3)* → Mo* + PF3*", "rev-vdW-DF2": [0.06, 0.19, 10.5, 10.9, 11.1], "r²SCAN+rVV10": [0.13, 0.18, 10.6, 11.0, 11.2], "optB88-vdW": [0.05, 0.18, 10.6, 10.9, 11.2], "RPBE": [-0.02, 0.07, 11.8, 11.9, 12.0], "bonds_at_the_saddle": "Mo–F 3.83 Å", "log10_prefactor": 12.5}, {"step": "PF3* → PF3(g)", "times": "6", "rev-vdW-DF2": [1.75, 1.75, -1.3, 1.8, 3.9], "r²SCAN+rVV10": [2.0, 2.0, -3.9, -0.4, 2.1], "optB88-vdW": [1.74, 1.74, -1.1, 1.9, 4.0], "RPBE": [1.16, 1.16, 5.1, 7.0, 8.4], "log10_prefactor": 17.2}, {"step": "Mo* → Mo(s)", "reaction_energy_eV": {"rev-vdW-DF2": -1.89, "r²SCAN+rVV10": -2.04, "optB88-vdW": -1.8, "RPBE": -1.8}}, {"step": "1/2 Mo(s) + Si* → 1/2 MoSi2(s)", "times": "2", "reaction_energy_eV": {"rev-vdW-DF2": -0.36, "r²SCAN+rVV10": -0.43, "optB88-vdW": -0.25, "RPBE": -0.44}}]}, {"dose": "SiHCl3", "sum": "4 SiHCl3(g) → 2 SiCl4(g) + 4 HCl(g) + 2 Si*", "steps": [{"step": "SiHCl3(g) → SiHCl3*", "times": "4", "rev-vdW-DF2": [-1.82, 0.0, 4.8, 4.8, 4.8], "r²SCAN+rVV10": [-1.82, 0.0, 4.8, 4.8, 4.8], "optB88-vdW": [-1.77, 0.0, 4.8, 4.8, 4.8], "RPBE": [-0.67, 0.0, 4.8, 4.8, 4.8]}, {"step": "SiHCl3* → SiHCl2* + Cl*", "times": "2", "rev-vdW-DF2": [-0.27, 0.19, 10.8, 11.1, 11.4], "r²SCAN+rVV10": [-0.12, 0.21, 10.5, 10.9, 11.2], "optB88-vdW": [-0.31, 0.18, 10.9, 11.3, 11.5], "RPBE": [-0.05, 0.2, 10.7, 11.1, 11.3], "bonds_at_the_saddle": "Cl–Si 3.35 Å", "log10_prefactor": 12.8}, {"step": "SiHCl3* → SiCl3* + H*", "times": "2", "rev-vdW-DF2": [0.02, 0.16, 10.7, 11.0, 11.1], "r²SCAN+rVV10": [0.17, 0.23, 10.0, 10.4, 10.6], "optB88-vdW": [0.01, 0.16, 10.7, 10.9, 11.1], "RPBE": [0.16, 0.21, 10.2, 10.5, 10.8], "bonds_at_the_saddle": "Si–H 2.70 Å", "log10_prefactor": 12.3}, {"step": "SiHCl2* → SiHCl* + Cl*", "times": "2", "rev-vdW-DF2": [-0.27, 0.14, 11.9, 12.1, 12.3], "r²SCAN+rVV10": [-0.46, 0.1, 12.3, 12.5, 12.6], "optB88-vdW": [-0.24, 0.09, 12.3, 12.5, 12.6], "RPBE": [-0.54, 0.0, 13.0, 13.1, 13.1], "bonds_at_the_saddle": "Cl–Si 3.02 Å", "log10_prefactor": 13.3}, {"step": "SiHCl* → SiCl* + H*", "times": "2", "note": "Its lowest proposed path had no saddle. Any further barrier is the height of a pose on that path over the lowest one.", "rev-vdW-DF2": [0.07, 0.07, 13.0, 13.1, 13.1], "r²SCAN+rVV10": [0.12, 0.12, 12.8, 13.0, 13.1], "optB88-vdW": [0.05, 0.05, 13.0, 13.1, 13.1], "RPBE": [0.07, 0.07, 13.0, 13.1, 13.1], "log10_prefactor": 13.7}, {"step": "SiCl* → Cl* + Si*", "times": "2", "rev-vdW-DF2": [-0.42, 0.04, 11.9, 12.0, 12.0], "r²SCAN+rVV10": [-0.35, 0.18, 10.4, 10.7, 11.0], "optB88-vdW": [-0.45, 0.02, 12.1, 12.1, 12.2], "RPBE": [-0.19, 0.29, 9.3, 9.8, 10.2], "bonds_at_the_saddle": "Si–Cl 2.66 Å", "log10_prefactor": 12.3}, {"step": "SiCl3* + Cl* → SiCl4*", "times": "2", "rev-vdW-DF2": [0.46, 0.75, 4.3, 5.7, 6.7], "r²SCAN+rVV10": [0.47, 0.72, 4.6, 5.9, 6.9], "optB88-vdW": [0.45, 0.73, 4.5, 5.9, 6.9], "RPBE": [0.51, 0.75, 4.3, 5.7, 6.7], "bonds_at_the_saddle": "Si–Cl 4.05 Å", "log10_prefactor": 12.3}, {"step": "SiCl4* → SiCl4(g)", "times": "2", "rev-vdW-DF2": [1.82, 1.82, -3.1, 0.2, 2.4], "r²SCAN+rVV10": [1.62, 1.62, -0.9, 1.9, 3.9], "optB88-vdW": [1.85, 1.85, -3.3, -0.1, 2.2], "RPBE": [0.37, 0.37, 12.5, 13.0, 13.1], "log10_prefactor": 16.2}, {"step": "Cl* + H* → HCl*", "times": "4", "rev-vdW-DF2": [1.17, 1.21, 0.2, 2.5, 4.1], "r²SCAN+rVV10": [1.17, 1.2, 0.2, 2.5, 4.1], "optB88-vdW": [1.23, 1.27, -0.5, 1.9, 3.6], "RPBE": [1.1, 1.12, 1.0, 3.2, 4.7], "bonds_at_the_saddle": "Cl–H 1.34 Å", "log10_prefactor": 13.1}, {"step": "HCl* → HCl(g)", "times": "4", "rev-vdW-DF2": [0.51, 0.51, 9.6, 10.4, 10.9], "r²SCAN+rVV10": [0.55, 0.55, 9.1, 10.0, 10.6], "optB88-vdW": [0.51, 0.51, 9.5, 10.3, 10.9], "RPBE": [0.04, 0.04, 13.0, 13.1, 13.1], "log10_prefactor": 14.9}]}]}, "competing_reactions": {"fastest_steps_of_each_reactant_and_ligand": {"Mo(PF3)6*": [{"step": "Mo(PF3)6* → Mo(PF3)6(g)", "rev-vdW-DF2": [0.57, 0.57, 12.3, 13.1, 13.1], "r²SCAN+rVV10": [0.77, 0.77, 10.1, 11.3, 12.2], "optB88-vdW": [0.79, 0.79, 9.9, 11.1, 12.0], "RPBE": [-0.43, 0.0, 13.0, 13.1, 13.1], "log10_prefactor": 18.1}, {"step": "Mo(PF3)6* → Mo(PF3)5* + PF3*", "values": "as above"}], "SiHCl3*": [{"step": "SiHCl3* → SiHCl2* + Cl*", "values": "as above"}, {"step": "SiHCl3* → SiCl3* + H*", "values": "as above"}, {"step": "SiHCl3* → SiHCl3(g)", "rev-vdW-DF2": [1.82, 1.82, -2.5, 0.8, 3.0], "r²SCAN+rVV10": [1.82, 1.82, -2.5, 0.8, 3.1], "optB88-vdW": [1.77, 1.77, -1.9, 1.2, 3.4], "RPBE": [0.67, 0.67, 9.8, 10.9, 11.7], "log10_prefactor": 16.8}], "H2*": [{"step": "H2* → 2 H*", "rev-vdW-DF2": [0.14, 0.29, 10.7, 11.1, 11.4], "r²SCAN+rVV10": [0.21, 0.31, 10.4, 10.9, 11.2], "optB88-vdW": [0.1, 0.32, 10.4, 10.8, 11.2], "RPBE": [0.2, 0.31, 10.5, 10.9, 11.2], "bonds_at_the_saddle": "H–H 1.38 Å", "log10_prefactor": 13.6}, {"step": "H2* → H2(g)", "rev-vdW-DF2": [0.61, 0.61, 8.6, 9.6, 10.3], "r²SCAN+rVV10": [0.69, 0.69, 7.7, 8.9, 9.7], "optB88-vdW": [0.55, 0.55, 9.3, 10.1, 10.7], "RPBE": [0.38, 0.38, 11.1, 11.6, 12.0], "log10_prefactor": 15.0}], "PF3*": [{"step": "PF3* → PF2* + F*", "rev-vdW-DF2": [0.25, 0.76, 4.6, 6.0, 6.9], "r²SCAN+rVV10": [0.36, 0.87, 3.4, 5.0, 6.1], "optB88-vdW": [0.22, 0.76, 4.6, 6.0, 6.9], "RPBE": [0.31, 0.87, 3.5, 5.0, 6.2], "bonds_at_the_saddle": "P–F 2.05 Å", "log10_prefactor": 12.7}, {"step": "PF3* → PF3(g)", "values": "as above"}]}, "the_precursor_alone": {"about": "One dose and purge of the precursor on the clean face at 400 °C, in rev-vdW-DF2's simulation.", "gases_given_off_less_taken_up_per_nm2": {}, "left_on_each_nm2": {"Si*": 1.1}}, "by_thermodynamics": {"about": "Each reactant's most favourable overall reaction by itself or with the film, whatever its rate, among the calculated solids and this network's gases, by rev-vdW-DF2's free energy at 300 °C.", "Mo(PF3)6": {"reaction": "9/4 MoSi2(s) + Mo(PF3)6(g) → 11/4 MoP2(s) + 1/2 MoP(s) + 9/2 SiF4(g)", "electronic energy, and free energy at 200, 300 and 400 °C with each gas at 1 bar, in eV": {"rev-vdW-DF2": [-14.17, -16.69, -17.16, -17.63], "r²SCAN+rVV10": [-14.27, -16.79, -17.26, -17.73], "optB88-vdW": [-14.75, -17.27, -17.74, -18.21], "RPBE": [-13.53, -16.05, -16.52, -16.99]}, "agreement": "The functionals agree on the sign at 300 °C, where they differ by up to 1.22 eV, or 7% of its mean size."}, "SiHCl3": {"reaction": "SiHCl3(g) → 1/4 Si(s) + 3/4 SiCl4(g) + 1/2 H2(g)", "electronic energy, and free energy at 200, 300 and 400 °C with each gas at 1 bar, in eV": {"rev-vdW-DF2": [-0.01, -0.08, -0.09, -0.1], "r²SCAN+rVV10": [0.0, -0.07, -0.08, -0.09], "optB88-vdW": [0.0, -0.06, -0.07, -0.09], "RPBE": [0.08, 0.01, 0.0, -0.01]}, "agreement": "The functionals disagree on the sign at 300 °C, where they differ by up to 0.09 eV."}, "H2": "none"}, "decomposition_in_the_gas": {"method": "Single points in Gaussian bases in our DFT code, on PBE0-D3(BJ) structures, for the single steps that a search with the learned potential OrbMol-v2 found likeliest. Saddles have transition-state theory's rates, and bonds that break without one a ceiling, from rejoining at every collision. The rates are for 10 Pa of the vapour in 100 Pa of N2, and are forward ones alone, so less is lost where the products rejoin. Surfaces, chains and routes of several steps aren't counted, and can be far faster. Against 5 measured rates of silanes' and aluminium alkyls' eliminations at high pressure, the rates were off by a mean factor of 18.1 in ωB97M-V, 19.8 in PBE0-D3(BJ) and 86.0 in r²SCAN-D4. As free-energy barriers, in ωB97M-V, 8 differences between them of over 0.2 eV (0.68 on average) were 29% off, and 100% had the right sign. So ωB97M-V missed our pass mark (tenfold, with differences under 50% off and 85% right in sign). No transition metal's rate was checked, nor the slowing at low pressure. These rates aren't in the simulation.", "Mo(PF3)6": {"fastest_at_400_°C": "Mo(PF3)6 → Mo(PF3)5 + PF3", "log10 of a ceiling on the calculated channels' forward rate per second at 200, 300 and 400 °C": {"ωB97M-V": [0.9, 4.5, 6.5], "PBE0-D3(BJ)": [0.1, 3.7, 6.2], "r²SCAN-D4": [0.7, 4.3, 6.5], "ωB97M(2)": [-0.1, 3.6, 6.1]}}, "SiHCl3": {"fastest_at_400_°C": "SiHCl3 → SiCl2 + HCl", "log10 of the calculated channels' forward rate per second at 200, 300 and 400 °C": {"ωB97M-V": [-18.0, -12.5, -8.6], "PBE0-D3(BJ)": [-16.2, -11.0, -7.4], "r²SCAN-D4": [-15.6, -10.5, -7.0], "ωB97M(2)": [-18.8, -13.1, -9.2], "CCSD(T)": [-18.4, -12.8, -8.9]}}, "H2": {"fastest_at_400_°C": "H2 → 2 H", "log10 of a ceiling on the calculated channels' forward rate per second at 200, 300 and 400 °C": {"ωB97M-V": [-39.8, -31.6, -25.8], "PBE0-D3(BJ)": [-38.0, -30.1, -24.5], "r²SCAN-D4": [-39.4, -31.3, -25.6], "ωB97M(2)": [-39.8, -31.6, -25.8], "CCSD(T)": [-40.2, -31.9, -26.1]}}}}, "simulated_growth": {"about": "Simulated every 25 °C. Growth is the metal's atoms a nm² in the last cycle, and counts from 0.15. It's unlimited, as in chemical vapour deposition, if it's over 30 or if a dose of the precursor by itself still deposits over a quarter as much after 200 to 1,900 s of it, on the shared steps, which lack any traps or routes that this cycle's add. That deposit may then still be changing, by tenfold or more. What one reactant deposits otherwise is named at about that share, and etching is a net loss of the metal. Such rates assume an endless supply of gas. Self-limited growth needn't be saturated, since the cycle may clear the residues that stop a reactant by itself. A window is where growth is self-limited, the metal's share of the deposit is within 9 at.% of the film's, the precursor doesn't go on depositing with its residues, and no foreign solid is named. One is named only if it's favoured at the end of every dose (in unlimited growth, of the precursor's), among the elements and the incomplete set of compounds, nearly all binary, that were calculated. The face also has to hold over one atom a nm² of each of its foreign elements, even if only in whole ligands, so a solid may be favoured within a window too. Of several, the one that gains most for each of its atoms is named, though another may be more stable. All four functionals put every checked deposition from a halide, a carbonyl or RuO4 too far uphill, by about half of its enthalpy's mean size, so a lack of growth, or etching, may be false even where they agree.", "rev-vdW-DF2": {"outcomes": {"50 to 650 °C": "no growth of MoSi2"}, "°C": [100, 150, 200, 250, 300, 350, 400], "Mo in a cycle": [0, 0, 0, 0, 0, 0, 0], "Si in a cycle": [0, 0, 0, 0, 0, 0, 0], "Mo from the precursor alone": [0, 0, 0, 0, 0, 0, 0], "at_400_°C_where_the_cycles_give_no_growth": {"left_on_each_nm2": {"Si*": 12}, "most_limiting_step": "Mo(PF3)6* → Mo(PF3)5* + PF3*, in the dose and purge of Mo(PF3)6. Its barrier on the bare face is 1.24 eV. Made ten times faster both ways, it raises the growth a few cycles later from 2.6e-05 to 0.00026, the most of 32 tried that pile up no residue. Over the last 20 of 200 more cycles the mean growth is 0.00022 with that haste, and 2.5e-05 without."}}, "r²SCAN+rVV10": {"outcomes": {"50 to 650 °C": "no growth of MoSi2"}, "°C": [100, 150, 200, 250, 300, 350, 400], "Mo in a cycle": [0, 0, 0, 0, 0, 0, 0], "Si in a cycle": [0, 0, 0, 0, 0, 0, 0], "Mo from the precursor alone": [0, 0, 0, 0, 0, 0, 0], "at_400_°C_where_the_cycles_give_no_growth": {"left_on_each_nm2": {"Si*": 12}, "most_limiting_step": "Mo(PF3)6* → Mo(PF3)5* + PF3*, in the dose and purge of Mo(PF3)6. Its barrier on the bare face is 1.41 eV. Made ten times faster both ways, it raises the growth a few cycles later from 4.7e-05 to 0.00046, the most of 34 tried that pile up no residue. Over the last 20 of 200 more cycles the mean growth is 0.00036 with that haste, and 4.6e-05 without."}}, "optB88-vdW": {"outcomes": {"50 to 650 °C": "no growth of MoSi2"}, "°C": [100, 150, 200, 250, 300, 350, 400], "Mo in a cycle": [0, 0, 0, 0, 0, 0, 0], "Si in a cycle": [0, 0, 0, 0, 0, 0, 0], "Mo from the precursor alone": [0, 0, 0, 0, 0, 0, 0], "at_400_°C_where_the_cycles_give_no_growth": {"left_on_each_nm2": {"Si*": 11, "P*": 0.9}, "most_limiting_step": "The face is still slowly filling with P, of which the doses remove less than they bring."}}, "RPBE": {"outcomes": {"50 to 400 °C": "no growth of MoSi2", "425 to 650 °C": "etching; a dose converts or removes nearly all of the main solid within reach, so the amounts may depend on that assumed depth"}, "°C": [100, 150, 200, 250, 300, 350, 400], "Mo in a cycle": [0, 0, 0, 0, 0, 0, -0.13], "Si in a cycle": [0, 0, 0, 0, 0, 0, -0.26], "Mo from the precursor alone": [0, 0, 0, 0, 0, 0, 0], "at_400_°C_where_the_cycles_give_no_growth": {"left_on_each_nm2": {}}}, "rev-vdW-DF2, if every adsorbate crowds every other": {"50 to 650 °C": "no growth of MoSi2"}, "rev-vdW-DF2, if a metal atom can join or leave the film with one halogen, as at a kink": {"50 to 650 °C": "no growth of MoSi2"}}, "one_simulated_cycle": {"about": "Cycle 100 of rev-vdW-DF2's simulation at 400 °C, on each nm². Only the largest amounts are given.", "doses": [{"dose": "Mo(PF3)6", "gases_given_off_less_taken_up": {}, "left_after_its_purge": {"Si*": 12}, "change_in_solids": {}}, {"dose": "SiHCl3", "gases_given_off_less_taken_up": {"SiHCl3(g)": -180000, "SiCl4(g)": 92000, "SiCl2(g)": 92000, "H2(g)": 92000, "SiH2Cl2(g)": 71, "HCl(g)": 13}, "left_after_its_purge": {"Si*": 11, "SiCl*": 0.15, "Cl*": 0.11}, "change_in_solids": {}}, {"dose": "H2", "gases_given_off_less_taken_up": {"HCl(g)": 0.26, "H2(g)": -0.13}, "left_after_its_purge": {"Si*": 12}, "change_in_solids": {}}]}, "simulated_window_up_to_400_°C": {"rev-vdW-DF2": "none", "r²SCAN+rVV10": "none", "optB88-vdW": "none", "RPBE": "none", "agreement": "No functional has one.", "rev-vdW-DF2, if every adsorbate crowds every other": "none", "rev-vdW-DF2, if a metal atom can join or leave the film with one halogen, as at a kink": "none"}}